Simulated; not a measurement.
{"formula": "TiSnO4", "space_group": "Cm", "property": "vacancy", "of": {"defect": "O vacancy", "site": ["O", "2a", 0.9136, 0, 0.1893], "charge": 0}, "method": {"name": "r²SCAN supercell, relaxed in a fixed cell", "program": "dft", "known_error": "In 25 pure metals the vacancy's energy was 0.3 eV from the measured one on average and up to 1.1 eV off, and O's in twelve oxides 0.8 eV and up to 1.9; no alloy or metallic compound was checked, and of magnetic compounds only two oxides, whose O vacancies were 0.3 and 0.9 eV too high."}, "notes": ["It is in a supercell of 108 atoms that repeats every 10.5 Å.", "In the compound the chemical potential of O is at most its element's, and wherever it is lower, the vacancy costs less by as much.", "Only the neutral defect was calculated, though in a crystal with a gap a charged one may cost less.", "An element's sites are numbered in the order in which the structure lists them.", "The values leave out spin–orbit coupling.", "The remaining notes are on the crystal's structure and ground state.", "The gap in r²SCAN is typically 20 to 30% too narrow, by our tests."], "values": {"formation_energy_with_its_atom_put_in_its_element_eV": 4.24, "the_same_with_no_atom_moved_eV": 5.48, "element_as": "O₂ molecules", "change_of_net_moment_muB": 0.0}, "structure": {"cell": {"a": 9.078, "b": 6.603, "c": 7.346, "beta": 112.33}, "sites": [["Ti", "2a", 0, 0, 0], ["Ti", "2a", 0.02, 0, 0.5073], ["Ti", "2a", 0.3414, 0, 0.8175], ["Sn", "2a", 0.343, 0, 0.317], ["Sn", "2a", 0.6761, 0, 0.1499], ["Sn", "2a", 0.6811, 0, 0.6532], ["O", "2a", 0.1153, 0, 0.7772], ["O", "2a", 0.2446, 0, 0.5303], ["O", "2a", 0.4383, 0, 0.1052], ["O", "2a", 0.5667, 0, 0.8463], ["O", "2a", 0.7909, 0, 0.4534], ["O", "2a", 0.9136, 0, 0.1893], ["O", "4b", 0.0144, 0.297, 0.4802], ["O", "4b", 0.1692, 0.1922, 0.1442], ["O", "4b", 0.351, 0.3019, 0.829]], "relaxed_in": "r²SCAN", "starting_structure": "a calculated one from the Materials Project"}, "ground_state": {"method": "r²SCAN", "program": "dft", "energy_above_hull_meV_per_atom": 34, "magnetic_order": "none"}, "notes_on_the_results": {"notes": ["Of the sites that DFT relaxed, the cheapest is O6.", "Relaxing moves the nearest atoms: 2 Ti by 0.16 to 0.47 Å outwards; 1 Sn by 0.41 Å inwards. The only distance that shortens by 0.4 Å or more, to under 3.6 Å, is O–Ti, from 2.25 to 1.81 Å.", "The crystal's gap in r²SCAN is 2.43 eV, and the vacancy leaves 2.0 electrons in it, about 1.2 eV above the valence band.", "A learned potential (PET-OMat) gave DFT its first guesses, and found no other low minimum by pushing the atoms around this vacancy. From the undistorted crystal, DFT reached the same energy. Also relaxed: O3, 0.01 eV higher (its largest move is Sn's 0.69 Å, its shortest new contact is Sn–Sn at 3.01 Å and its highest filled level lies about 0.3 eV above the valence band); O4, 0.02 eV higher (its largest move is Sn's 0.39 Å, its shortest new contact is Sn–Sn at 3.10 Å and its highest filled level lies about 0.7 eV above the valence band); O8, 0.04 eV higher (its largest move is Sn's 0.28 Å, its shortest new contact is Sn–Sn at 3.14 Å and its highest filled level lies about 0.6 eV above the valence band); O7, 0.13 eV higher; O5, 0.19 eV higher; O9, 0.28 eV higher; O2, 0.35 eV higher; O1, 0.77 eV higher.", "The remaining notes are on the crystal's structure and ground state.", "Another structure of this formula, one from the Materials Project in space group Cmmm, lies 9 meV per atom below the crystal."]}, "run_times": {"this_property": ["The learned potential PET-OMat, relaxations of a supercell with a vacancy (107 atoms, 9 defect positions): 2.3 min on 16 vCPUs (AMD EPYC).", "r²SCAN relaxation in a fixed cell, 21 runs (8 k-points): from 88 s (107 atoms, 10 steps) to 8.8 min (107 atoms, spin-polarised, 13 steps) on 16 vCPUs (Intel Xeon), summing to 66 min.", "r²SCAN single point, 47 runs: from 16 s (18 atoms, 108 k-points) to 3.0 min (107 atoms, 8 k-points, spin-polarised) on 16 vCPUs, summing to 70 min.", "r²SCAN single point (18 atoms, 48 k-points): 28 s on 4 vCPUs (Intel Xeon).", "Together these used 37 vCPU-hours.", "Its runs, timed or not, include those on the perfect crystal, but not any shared ones behind its element's energy."]}}